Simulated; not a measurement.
{"formula": "Ac4Co3FeO12", "space_group": "P-1", "property": "orbital make-up of the electronic states", "method": {"name": "r²SCAN+U (U = 2.3 eV on Co and 2.5 eV on Fe), with Löwdin's projections of the states", "program": "our DFT code", "known_error": "In our tests on eleven compounds of Cr to Ni, VASP's U, which acts on other orbitals than our DFT code's, gave the d states 1 to 9 points more of the valence edge, in one made the lowest empty state another band's, and moved the d states' centre up by up to 0.4 eV and the anion's p down by up to 0.6 in the five where those were compared, while another choice of orbitals often changes a share by 10 to 60% of itself."}, "notes": ["Our DFT code projects the states on free atoms' orbitals, made orthogonal by Löwdin's method, and our own script averages over energy, so counts and shares are approximate.", "A shell's centre is the mean energy of the middle 80% of its filled states, over all its element's atoms, and its marks are the means around their 10% and 90% points. Its count includes its share of the bonds, so a formally empty shell has one too.", "What a shell has below the lowest energy that is counted, as in the 2s bands of N, O and F, is left out, so its count can be short.", "Energies are from the valence-band top, and states are counted down to −12 eV. A shell may have gaps between its marks, so its centre is a mean and needn't be a level. Weight in a distant band can pull a mark far out, and the centre too.", "The U lowers the filled states of the shell that it acts on and raises the empty ones, so these figures depend on its size.", "The shares of the highest filled and the lowest empty state are means over any states that are degenerate with them. Those within 0.3 eV can differ, since a flatter band nearby can outweigh that state.", "The rest of the states lies in shells that aren't named, such as most elements' outer s, or in no orbital, as between the atoms. Most metals' empty p shells aren't projected on, so their neighbours' counts and shares take in part of that weight.", "The d shell of Ac is wide enough to take in part of the neighbours' states, so its weight in the filled states can be too high.", "The f shell of Ac is empty in the free atom, so its count is mixed in from other states, and its weight in the filled states depends much on the projection.", "The values leave out spin–orbit coupling.", "The remaining notes are on the crystal's structure and ground state.", "In our tests on oxides, the gap in r²SCAN with a U missed measured ones by 0.5 eV on average, and was about as often too wide as too narrow.", "r²SCAN+U can choose the wrong magnetic order, or give one to a crystal that really has none."], "caution": "The crystal's structure or ground state is in some doubt; see the notes after the results.", "values": {"filled_shells": {"Co 3d": {"electrons_per_atom": 7.0, "centre_eV": -3.37, "lower_mark_eV": -5.9, "upper_mark_eV": -0.9}, "Fe 3d": {"electrons_per_atom": 5.6, "centre_eV": -6.33, "lower_mark_eV": -7.5, "upper_mark_eV": -2.4}, "Ac 6d": {"electrons_per_atom": 1.0, "centre_eV": -3.48, "lower_mark_eV": -5.6, "upper_mark_eV": -1.5}, "Ac 5f": {"electrons_per_atom": 0.4, "centre_eV": -3.15, "lower_mark_eV": -5.9, "upper_mark_eV": -1.4}, "O 2p": {"electrons_per_atom": 4.9, "centre_eV": -3.06, "lower_mark_eV": -5.6, "upper_mark_eV": -1.2}}, "shares_within_0.3_eV_of_the_valence_band_top_percent": {"O 2p": 65, "Co 3d": 31, "the rest": 3}, "shares_within_0.3_eV_of_the_conduction_band_bottom_percent": {"O 2p": 45, "Co 3d": 44, "Fe 3d": 1, "Ac 5f": 1, "Ac 6d": 1, "the rest": 9}, "shares_of_the_highest_filled_state_percent": {"O 2p": 68, "Co 3d": 28, "Ac 6d": 1, "the rest": 3}, "shares_of_the_lowest_empty_state_percent": {"Co 3d": 49, "O 2p": 35, "Ac 5f": 2, "the rest": 13}, "other_spins_edge_below_the_valence_band_top_eV": 0.28, "other_spins_edge_above_the_conduction_band_bottom_eV": 0.99, "top_and_bottom_have_opposite_spins": false}, "structure": {"cell": {"a": 5.532, "b": 5.555, "c": 7.87, "alpha": 90.05, "beta": 89.81, "gamma": 89.97}, "sites": [["Co", "1a", 0, 0, 0], ["Co", "1b", 0, 0, 0.5], ["Co", "1e", 0.5, 0.5, 0], ["Fe", "1h", 0.5, 0.5, 0.5], ["Ac", "2i", -0.0008, 0.4975, 0.2492], ["Ac", "2i", 0.5013, 0.0012, 0.751], ["O", "2i", -0.0019, 0.0226, 0.2553], ["O", "2i", 0.2315, 0.7362, 0.4876], ["O", "2i", 0.2503, 0.266, 0.99], ["O", "2i", 0.264, 0.2313, 0.5098], ["O", "2i", 0.2651, 0.749, 0.0123], ["O", "2i", 0.4979, 0.5211, 0.7526]], "relaxed_in": "r²SCAN+U (U = 2.3 eV on Co and 2.5 eV on Fe)", "starting_structure": "a guess, made by putting other elements into another crystal's structure, and relaxing or resizing it with learned potentials"}, "ground_state": {"method": "r²SCAN+U", "program": "our DFT code", "energy_above_hull_meV_per_atom": 6, "magnetic_order": "ferromagnetic"}, "notes_on_the_results": {"notes": ["The remaining notes are on the crystal's structure and ground state.", "The electrons with a U may settle in several states, and this is the lowest that a search found in this cell."]}, "run_times": {"this_property": ["Our DFT code, r²SCAN+U single point with density of states (20 atoms, 144 k-points, 700-point k-mesh for the density of states, spin-polarised): 8.2 min on 16 vCPUs (Intel Xeon)."]}}